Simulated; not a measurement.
{"formula": "RbGd2F7", "space_group": "Cmmm", "property": "relaxed structure and formation energy", "method": {"name": "r²SCAN", "program": "dft", "known_error": "On oxides and halides in our tests, it missed measured formation enthalpies by 0.07 eV per atom and volumes by 1% on average. Its competing phases and elements may have used any of our builds. Put on one zero, their energies agreed within 0.13 meV per atom in nine of ten, but about one magnetic run in fifty ended in another state."}, "notes": ["A learned potential took the relaxation's first steps, and DFT finished it. No distortion of lower symmetry was looked for, except any that an order of spins or orbitals brings, so the crystal may be unstable against one.", "The hull is built from a list of measured and predicted phases of these elements, in the same method. Most of those were relaxed by a learned potential and then loosely by DFT, which in a few left the potential's cell as it was.", "A label such as F1 counts that element's sites, in the structure's order.", "The formation energy is relative to bcc Rb, ferromagnetic hcp Gd and F₂ molecules.", "Our list of phases has no other structure of this formula, so none was compared.", "The gap of a halide in r²SCAN is typically 25 to 35% too narrow, by our tests.", "r²SCAN can choose the wrong magnetic order, or give one to a crystal that really has none."], "caution": "Some of these results are doubtful; see the notes after them.", "values": {"formation_energy_eV_per_atom": -4.096, "energy_above_hull_meV_per_atom": 47, "cohesive_energy_eV_per_atom": 5.59, "band_gap_eV": 6.41, "gap_is_direct": true, "least_direct_gap_eV": 6.41, "density_g_per_cm3": 4.88, "volume_Å3_per_atom": 18.14, "magnetic_order": "antiferromagnetic", "kind_of_order_is_decided_in_this_method": false, "net_moment_μB_per_formula_unit": 0.0, "dimensions_of_bonding": 3, "is_polar": false, "nearest_neighbours_Å": {"Gd–F": 2.23, "Rb–F": 3.08}, "neighbours": {"Rb": "10 F (8 at 3.08 and 2 at 3.27 Å)", "Gd": "7 F (3 at 2.23, 2 at 2.29 and 2 at 2.30 Å) [GdF₇ pentagonal bipyramid]", "F1": "2 Gd at 2.23 Å (180° apart)", "F2": "2 Gd at 2.23 Å (168° apart) and 1 Rb at 3.27 Å", "F3": "2 Gd at 2.29 and 2.30 Å (111° apart) and 2 Rb at 3.08 Å"}, "shortest_distances_of_other_pairs_Å": {"Gd–Gd": 3.79}, "lowest_mixture_of_other_formulas": [{"formula": "RbGd3F10", "space_group": "Fm-3m", "share_of_atoms": 0.7, "formation_energy_eV_per_atom": -4.227, "structure_is_from": "the Materials Project"}, {"formula": "RbGdF4", "space_group": "Pnma", "share_of_atoms": 0.3, "formation_energy_eV_per_atom": -3.948, "structure_is_by_analogy": true}], "energy_above_that_mixture_meV_per_atom": 47}, "structure": {"cell": {"a": 7.141, "b": 11.463, "c": 4.432}, "sites": [["Rb", "2a", 0, 0, 0], ["Gd", "4j", 0, 0.3056, 0.5], ["F", "2c", 0.5, 0, 0.5], ["F", "4i", 0, 0.2856, 0], ["F", "8q", 0.1898, 0.1437, 0.5]], "relaxed_in": "r²SCAN", "before_relaxation": {"source": "a calculated one from the Open Quantum Materials Database", "space_group": "Cmmm", "cell": {"a": 6.951, "b": 11.152, "c": 4.337}, "sites": [["Rb", "2a", 0, 0, 0], ["Gd", "4j", 0, 0.3048, 0.5], ["F", "2c", 0.5, 0, 0.5], ["F", "4i", 0, 0.2838, 0], ["F", "8q", 0.1887, 0.1387, 0.5]]}}, "notes_on_the_results": {"notes": ["The lowest orders that were compared lie within 1 meV per magnetic atom of each other, so in this method the crystal would order only below about 10 K, if at all, unless other pairs of spins couple more strongly.", "Through its 7 F, Gd shares edges with 2 Gd, and corners with 3 Gd. That count leaves out Rb.", "The relaxed crystal is itself among the listed phases, one from OQMD.", "The magnetic order is undecided, since the lowest states are too close to rank with confidence.", "The gap depends on the order: in r²SCAN and on the same k-points, another state, with a net moment of 14.0 μB per formula unit, has a gap that is 0.10 eV narrower.", "The band gap is direct, at the zone-boundary point k = (0, 1, 0.5). The conduction bands are as low at the zone-boundary point k = (0.5, 0.5, 0.5), to within 0.01 eV. Here k is in the reciprocal axes of the conventional cell."]}, "run_times": {"relaxation_and_ground_state": ["The learned potential PET-OMat, first guess at the structure, which DFT may not use (10 atoms): 8 s on 4 vCPUs (Intel Xeon).", "r²SCAN single point, 17 runs (spin-polarised): from 5 s (10 atoms, 48 k-points, light settings) to 25 s (10 atoms, 224 k-points) on 4 vCPUs, summing to 3.9 min.", "r²SCAN relaxation (10 atoms, 48 k-points, spin-polarised, 6 steps): 16 s on 4 vCPUs (AMD EPYC).", "r²SCAN single point with band energies, 2 runs (10 atoms, 224 k-points, spin-polarised): 17 s (bands at 74 k-points) and 17 s (bands at 22 k-points) on 16 vCPUs (Intel Xeon).", "Together these used 26 vCPU-minutes."]}}